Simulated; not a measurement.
{"material": "amorphous SiO₂/largely crystalline HfO₂ with an oxide layer of 50% Ba and 50% Tl", "family": "dipole layers between amorphous silica and largely crystalline hafnia", "design": {"dopant": "Tl", "codopant": "Ba", "share": 50}, "added_cations_1e14_per_cm2": {"Ba": 3.63, "Tl": 3.63}, "method": "Learned potentials made this structure. NEP89 quenched the two films, and PET-MAD relaxed them, and then, with every mass set to 25 u, melted the middle of the stack at 5000 K, held it at 3200 K for 4.5 ps, cooled it to 1400 K in 9 ps and then to 100 K, and relaxed it. r²SCAN at 500 eV (PAW, Γ point, dipole correction) then relaxed it for up to 12 steps, towards 0.12 eV/Å. Atoms tagged 0 stayed where the potentials put them, and those tagged 2 moved as one body. The undoped stacks' and crystalline oxides' values were calculated beforehand in the DFT code, with the same PAW files. A threshold shift is the vacuum step of a blank, which is the same stack with a layer of HfO₂, less this stack's.", "check_against_measurements": "This method missed its check: for six elements, differences between mean shifts were 0.32 V off, where 0.25 was allowed and predicting no change gives 0.44. That supports a large change's direction, and not its size. The other quantities are unchecked. No measured shift was compared for Ba. No measured shift was compared for Tl.", "limits": "There is no silicon channel, gate metal or fixed charge, and the layer was put at the interface by hand. The potentials have no explicit long-range electrostatics. PET-MAD's energies favour large dipoles more than r²SCAN's do, so it probably exaggerates differences between layers. The slab's free faces can set its gap. The melt's height is fixed by an assumed volume for each oxide, which the added thickness mostly repeats.", "note": "This is one small glass. Its step scatters from glass to glass by 0.6 to 1.2 V, depending on the layer, so only the mean of many is a prediction. A state's shares are as the DFT code divides it among the atoms, and another division would give other shares.", "zero_of_the_shifts": "The blank only adds HfO₂ to HfO₂, which should shift nothing, yet its vacuum step lies 0.26 ± 0.05 V from that of the stack with no layer, for an unknown cause. So the zero of these shifts is unsure by about that much, and those from the blank were mostly more negative than the measured ones.", "threshold_shift_of_all_cells_V": {"mean": -1.198, "standard_error": 0.087, "cells": 123, "mean_from_the_stack_with_no_layer": -0.944}, "r2SCAN": {"vacuum_step_hafnia_less_silica_eV": -0.599, "slab_gap_eV": 3.072, "highest_filled_state_shares": {"O": 0.66, "Si": 0.0, "Hf": 0.05, "Ba": 0.0, "Tl": 0.29}, "lowest_empty_state_shares": {"O": 0.32, "Si": 0.01, "Hf": 0.02, "Ba": 0.14, "Tl": 0.51}, "threshold_shift_V": -0.692, "largest_force_left_eV_per_angstrom": 0.081, "dopants": {"Ba": {"effective_coordination_number": 4.44, "oxygen_bond_angstrom": 2.647, "share_of_its_oxygens_on_Si": 0.41, "share_of_its_oxygens_on_Hf": 0.59}, "Tl": {"effective_coordination_number": 4.1, "oxygen_bond_angstrom": 2.628, "share_of_its_oxygens_on_Si": 0.47, "share_of_its_oxygens_on_Hf": 0.68}}, "Si_O_Si_bridges": 44, "oxygens_on_one_Si": 8, "O_O_bonds": 0}, "structure_from_the_learned_potentials": {"cell_angstrom": [10.5, 10.5, 30.0], "elements": "O Si O Si O O O Si Si Si Si O O O O O O O Si O O O O O O O O Si Si O O O Si Si Si Si O O O O O Si O Si Si O O Si O O O Si Si Si O O Si O O O O O O O O O O Si Si O O Si O O O Hf Hf O O O O Hf Hf O O Hf O O O Hf Hf O Hf O O O O O O Hf Hf Hf O Hf Hf O O O O O O O O O Hf Hf Hf O O O O Hf Hf O O O Hf O O Hf O Hf Hf O Hf O O O O Hf O O O O O O Ba Tl Tl O O O Ba Ba Tl O Tl Ba", "tags": "00011100100010000111001100100010110000110000111000011111110011111011111012211122112222122111112111222211121111111112222122222211112121212212222211111111111111", "positions_angstrom": [[5.39, 8.342, 6.074], [2.246, 3.444, 6.158], [2.34, 6.485, 8.142], [6.576, 9.676, 11.724], [8.983, 5.391, 10.796], [3.745, 1.2, 12.985], [1.194, 2.421, 5.441], [0.856, 8.887, 6.657], [7.728, 4.446, 10.374], [4.861, 2.137, 6.773], [2.404, 6.354, 6.513], [0.125, 1.775, 7.766], [7.72, 10.307, 10.794], [1.341, 10.381, 6.219], [5.27, 7.155, 8.39], [6.27, 3.005, 6.785], [5.158, 4.375, 8.633], [2.934, 3.772, 10.029], [5.001, 1.849, 12.185], [1.176, 5.169, 11.423], [3.773, 2.955, 5.866], [7.704, 4.504, 8.669], [1.585, 0.196, 12.03], [1.677, 4.358, 14.729], [3.962, 6.274, 6.145], [1.108, 8.76, 8.254], [2.402, 7.871, 10.419], [6.443, 4.4, 7.638], [5.823, 9.786, 6.688], [7.312, 9.922, 6.099], [8.018, 1.897, 13.706], [1.628, 7.661, 5.918], [2.473, 4.203, 11.543], [8.922, 2.548, 12.562], [0.986, 2.712, 8.746], [5.941, 8.342, 9.246], [6.418, 5.698, 6.646], [5.719, 9.681, 8.317], [5.903, 0.541, 12.267], [10.117, 9.812, 10.352], [4.353, 1.982, 8.324], [0.433, 1.247, 6.262], [5.031, 0.62, 6.215], [8.786, 10.09, 6.652], [0.424, 0.617, 10.938], [5.515, 8.76, 10.776], [6.902, 8.859, 13.042], [1.553, 7.498, 9.156], [9.752, 8.802, 6.389], [9.444, 0.815, 5.8], [1.853, 4.984, 5.823], [0.063, 4.097, 14.781], [0.016, 5.28, 10.26], [5.399, 4.755, 12.418], [1.245, 1.577, 9.911], [4.936, 2.404, 10.685], [2.123, 1.404, 13.056], [6.312, 4.962, 11.045], [0.121, 3.906, 9.393], [8.699, 10.322, 8.267], [7.638, 8.218, 9.401], [3.791, 4.984, 12.12], [5.954, 5.616, 13.611], [0.182, 6.67, 9.494], [2.013, 2.896, 12.382], [2.088, 3.343, 7.757], [9.739, 3.786, 13.374], [8.614, 9.568, 9.67], [4.321, 3.189, 9.392], [8.06, 3.098, 11.251], [9.963, 1.523, 11.875], [5.295, 6.881, 6.788], [3.515, 8.427, 19.104], [7.794, 0.597, 24.555], [7.466, 9.347, 22.742], [4.923, 2.301, 20.415], [7.344, 0.781, 18.964], [8.747, 4.751, 20.517], [10.235, 0.602, 24.504], [4.938, 9.353, 22.546], [0.755, 9.284, 18.637], [1.773, 7.57, 18.468], [1.104, 4.096, 23.03], [2.543, 4.095, 24.557], [4.984, 7.601, 24.504], [8.94, 5.847, 24.131], [8.462, 4.198, 17.517], [7.794, 4.096, 24.559], [2.217, 2.346, 22.743], [9.616, 2.559, 17.731], [8.87, 6.242, 17.05], [6.056, 2.426, 18.703], [7.364, 4.172, 19.376], [6.114, 9.559, 18.674], [2.544, 0.596, 24.557], [1.143, 7.556, 20.723], [2.971, 6.201, 17.28], [0.876, 0.538, 20.928], [7.466, 2.348, 22.743], [3.689, 5.846, 24.132], [3.69, 9.345, 24.13], [6.354, 4.098, 23.032], [3.366, 3.293, 19.765], [10.352, 5.786, 20.457], [10.374, 9.313, 20.418], [2.216, 9.347, 22.742], [6.182, 0.623, 20.803], [6.065, 7.909, 20.795], [10.215, 2.915, 15.827], [1.028, 4.08, 20.865], [8.546, 2.374, 19.46], [6.023, 4.022, 20.871], [0.942, 2.122, 18.397], [8.476, 1.006, 17.228], [1.741, 2.248, 20.197], [1.103, 0.597, 23.031], [8.94, 2.347, 24.132], [10.235, 4.102, 24.501], [10.189, 2.354, 22.547], [9.125, 7.535, 20.451], [7.795, 7.596, 24.556], [1.104, 7.597, 23.029], [8.939, 9.346, 24.131], [2.544, 7.595, 24.555], [10.188, 9.356, 22.545], [10.188, 5.856, 22.545], [4.737, 9.477, 20.275], [7.169, 6.133, 18.62], [10.168, 5.571, 15.458], [7.543, 8.031, 19.38], [2.216, 5.845, 22.742], [1.934, 6.257, 15.63], [6.354, 7.597, 23.031], [5.487, 3.172, 12.999], [6.353, 0.596, 23.03], [7.418, 6.158, 15.783], [7.467, 5.846, 22.745], [10.235, 7.602, 24.501], [3.564, 0.74, 20.297], [3.689, 2.346, 24.132], [4.939, 2.352, 22.548], [4.984, 4.101, 24.503], [4.985, 0.598, 24.503], [4.938, 5.855, 22.547], [3.238, 7.205, 14.626], [1.596, 1.123, 14.523], [10.482, 10.004, 16.295], [2.757, 2.519, 16.212], [6.876, 0.09, 14.785], [1.037, 7.799, 16.508], [8.583, 9.928, 19.771], [8.517, 8.132, 17.512], [3.355, 8.485, 12.445], [6.927, 3.724, 15.265], [8.245, 6.778, 13.333], [0.223, 6.081, 18.491], [3.878, 5.784, 20.344], [5.247, 7.365, 16.422]]}, "structure_after_r2SCAN": {"cell_angstrom": [10.5, 10.5, 30.0], "elements": "O Si O Si O O O Si Si Si Si O O O O O O O Si O O O O O O O O Si Si O O O Si Si Si Si O O O O O Si O Si Si O O Si O O O Si Si Si O O Si O O O O O O O O O O Si Si O O Si O O O Hf Hf O O O O Hf Hf O O Hf O O O Hf Hf O Hf O O O O O O Hf Hf Hf O Hf Hf O O O O O O O O O Hf Hf Hf O O O O Hf Hf O O O Hf O O Hf O Hf Hf O Hf O O O O Hf O O O O O O Ba Tl Tl O O O Ba Ba Tl O Tl Ba", "tags": "00011100100010000111001100100010110000110000111000011111110011111011111012211122112222122111112111222211121111111112222122222211112121212212222211111111111111", "positions_angstrom": [[5.39, 8.342, 6.074], [2.246, 3.444, 6.158], [2.34, 6.485, 8.142], [6.57, 9.718, 11.739], [8.972, 5.409, 10.765], [3.739, 1.232, 12.93], [1.194, 2.421, 5.441], [0.856, 8.887, 6.657], [7.713, 4.472, 10.362], [4.861, 2.137, 6.773], [2.404, 6.354, 6.513], [0.125, 1.775, 7.766], [7.729, 10.294, 10.798], [1.341, 10.381, 6.219], [5.27, 7.155, 8.39], [6.27, 3.005, 6.785], [5.158, 4.375, 8.633], [2.91, 3.775, 10.002], [5.0, 1.913, 12.166], [1.166, 5.208, 11.386], [3.773, 2.955, 5.866], [7.704, 4.504, 8.669], [1.542, 0.246, 12.056], [1.652, 4.595, 14.553], [3.962, 6.274, 6.145], [1.108, 8.76, 8.254], [2.401, 7.876, 10.41], [6.443, 4.4, 7.638], [5.823, 9.786, 6.688], [7.312, 9.922, 6.099], [8.013, 1.978, 13.695], [1.628, 7.661, 5.918], [2.459, 4.246, 11.511], [8.898, 2.614, 12.53], [0.986, 2.712, 8.746], [5.941, 8.342, 9.246], [6.418, 5.698, 6.646], [5.719, 9.681, 8.317], [5.912, 0.615, 12.204], [10.116, 9.82, 10.358], [4.353, 1.982, 8.324], [0.433, 1.247, 6.262], [5.031, 0.62, 6.215], [8.786, 10.09, 6.652], [0.396, 0.645, 10.942], [5.542, 8.769, 10.779], [6.833, 8.965, 13.109], [1.553, 7.498, 9.156], [9.752, 8.802, 6.389], [9.444, 0.815, 5.8], [1.853, 4.984, 5.823], [0.046, 4.313, 14.626], [0.001, 5.294, 10.238], [5.376, 4.813, 12.381], [1.244, 1.576, 9.906], [4.938, 2.458, 10.668], [2.123, 1.471, 13.042], [6.304, 5.009, 11.02], [0.121, 3.906, 9.393], [8.699, 10.322, 8.267], [7.641, 8.218, 9.381], [3.778, 5.02, 12.066], [5.913, 5.704, 13.555], [0.171, 6.678, 9.46], [1.998, 2.942, 12.347], [2.088, 3.343, 7.757], [9.705, 3.906, 13.248], [8.616, 9.563, 9.67], [4.303, 3.202, 9.379], [8.02, 3.115, 11.213], [9.923, 1.564, 11.848], [5.295, 6.881, 6.788], [3.471, 8.766, 18.893], [7.749, 0.953, 24.343], [7.421, 9.703, 22.53], [4.885, 2.654, 20.203], [7.286, 1.102, 18.766], [8.713, 5.066, 20.353], [10.19, 0.958, 24.292], [4.892, 9.71, 22.334], [0.689, 9.615, 18.407], [1.718, 7.908, 18.283], [1.058, 4.453, 22.819], [2.498, 4.452, 24.345], [4.939, 7.958, 24.292], [8.894, 6.203, 23.919], [8.487, 4.503, 17.363], [7.749, 4.453, 24.347], [2.171, 2.703, 22.531], [9.591, 2.842, 17.585], [8.856, 6.539, 16.874], [6.029, 2.778, 18.481], [7.35, 4.494, 19.198], [6.062, 9.894, 18.458], [2.499, 0.952, 24.345], [1.102, 7.902, 20.492], [2.902, 6.468, 17.152], [0.834, 0.879, 20.711], [7.421, 2.705, 22.532], [3.643, 6.203, 23.92], [3.644, 9.702, 23.918], [6.308, 4.455, 22.82], [3.334, 3.635, 19.543], [10.299, 6.125, 20.261], [10.335, 9.664, 20.206], [2.171, 9.703, 22.53], [6.142, 0.97, 20.586], [6.021, 8.255, 20.574], [10.222, 3.144, 15.687], [0.993, 4.441, 20.654], [8.508, 2.675, 19.287], [5.975, 4.376, 20.659], [0.935, 2.477, 18.226], [8.407, 1.336, 17.028], [1.713, 2.604, 20.034], [1.058, 0.953, 22.819], [8.895, 2.704, 23.92], [10.19, 4.459, 24.289], [10.144, 2.71, 22.335], [9.081, 7.88, 20.243], [7.749, 7.953, 24.344], [1.059, 7.954, 22.817], [8.894, 9.703, 23.919], [2.498, 7.952, 24.343], [10.143, 9.712, 22.333], [10.142, 6.212, 22.333], [4.697, 9.823, 20.067], [7.155, 6.446, 18.425], [10.125, 5.79, 15.273], [7.508, 8.366, 19.168], [2.171, 6.202, 22.53], [1.892, 6.493, 15.498], [6.308, 7.953, 22.819], [5.471, 3.236, 12.986], [6.308, 0.953, 22.818], [7.399, 6.382, 15.611], [7.421, 6.202, 22.533], [10.19, 7.958, 24.29], [3.528, 1.085, 20.102], [3.644, 2.702, 23.921], [4.893, 2.709, 22.336], [4.939, 4.457, 24.292], [4.94, 0.955, 24.291], [4.892, 6.212, 22.335], [3.242, 7.406, 14.523], [1.616, 1.244, 14.518], [10.364, 10.258, 16.037], [2.697, 2.802, 16.199], [6.713, 0.282, 14.794], [0.978, 8.066, 16.293], [8.543, 10.26, 19.55], [8.434, 8.441, 17.275], [3.358, 8.67, 12.396], [6.938, 3.891, 15.232], [8.179, 6.88, 13.235], [0.147, 6.41, 18.289], [3.841, 6.122, 20.145], [5.228, 7.588, 16.308]]}, "run_times": ["melt and quench of 2 cells with the learned potential PET-MAD, 64 runs (158 atoms): 1,939 to 5,186 s each on 4 vCPUs (AMD EPYC, Intel Xeon).", "r²SCAN relaxation, 123 runs (158 atoms): 122 to 1,612 s each on 16 vCPUs (AMD EPYC, Intel Xeon).", "HSE06 single point, 4 runs (158 atoms): 371 to 1,193 s each on 16 vCPUs (AMD EPYC, Intel Xeon)."]}